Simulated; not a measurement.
{"formula": "La2Au2SnGe", "space_group": "P3m1", "property": "relaxed structure and formation energy", "method": {"name": "r²SCAN", "program": "our DFT code", "known_error": "On alloys and other crystals with few anions or none in our tests, it missed measured formation enthalpies by 0.05 eV per atom and volumes by 1.5% on average. Its competing phases and elements may have used any of our builds. Put on one zero, their energies agreed within 0.13 meV per atom in nine of ten, but about one magnetic run in fifty ended in another state."}, "notes": ["The values with spin–orbit coupling rest on a further run, with no atom moved. All the others leave it out. In our tests on six compounds, our DFT code and VASP differed by 0.01 eV per atom on average in the coupling's effect on the formation energy.", "The hull is built from a list of measured and predicted phases of these elements, in the same method. Most of those were relaxed by a learned potential and then loosely by DFT, which in a few left the potential's cell as it was.", "In our tests the cohesive energies of 22 transition metals missed by 0.4 eV per atom on average, and a compound carries its elements' errors in proportion.", "A label such as La1 counts that element's sites, in the structure's order.", "The formation energy is relative to double hcp La, fcc Au, grey Sn and diamond Ge.", "Our list of phases has no other structure of this formula, so none was compared.", "r²SCAN puts grey tin, the reference for Sn, about 0.1 eV per atom too far below white tin, the metal (against the real difference in Mehl et al., arXiv:2010.07168). So a metal's formation energy can be about 0.1 eV too high for each Sn atom, as our fit to measured intermetallics also finds, with a wide scatter. That changes its energy above the hull only where elemental Sn is a competing phase."], "structure": {"cell": {"a": 4.627, "c": 8.184}, "sites": [["La", "1a", 0, 0, 0], ["La", "1a", 0, 0, 0.4834], ["Au", "1b", "1/3", "2/3", 0.224], ["Au", "1c", "2/3", "1/3", 0.713], ["Sn", "1b", "1/3", "2/3", 0.7649], ["Ge", "1c", "2/3", "1/3", 0.2677]], "relaxed_in": "r²SCAN", "before_relaxation": {"source": "a calculated one from the Open Quantum Materials Database", "space_group": "P3m1", "cell": {"a": 4.701, "c": 7.932}, "sites": [["La", "1a", 0, 0, 0], ["La", "1a", 0, 0, 0.4849], ["Au", "1b", "1/3", "2/3", 0.2111], ["Au", "1c", "2/3", "1/3", 0.6992], ["Sn", "1b", "1/3", "2/3", 0.7732], ["Ge", "1c", "2/3", "1/3", 0.2802]]}}, "values": {"formation_energy_eV_per_atom": -0.945, "energy_above_hull_meV_per_atom": 22, "cohesive_energy_eV_per_atom": 4.59, "band_gap_eV": 0.0, "states_at_fermi_level_per_eV_per_atom": null, "unenhanced_sommerfeld_coefficient_mJ_per_K2_per_mol_of_atoms": null, "density_g_per_cm3": 9.45, "volume_Å3_per_atom": 25.28, "magnetic_order": "none", "formation_energy_with_spin_orbit_eV_per_atom": -0.961, "band_gap_with_spin_orbit_eV": 0.0, "states_at_fermi_level_with_spin_orbit_per_eV_per_atom": null, "dimensions_of_bonding": 3, "is_polar": true, "nearest_neighbours_Å": {"Au–Ge": 2.69, "Au–Sn": 2.7, "La–Ge": 3.2, "La–Au": 3.24}, "neighbours": {"La1": "6 Au (3 at 3.24 and 3 at 3.56 Å), 3 Sn at 3.29 Å, 3 Ge at 3.45 Å and 1 La at 3.96 Å", "La2": "3 Ge at 3.20 Å, 6 Au (3 at 3.27 and 3 at 3.41 Å), 3 Sn at 3.53 Å and 1 La at 3.96 Å", "Au1": "3 Ge at 2.69 Å and 6 La (3 at 3.24 and 3 at 3.41 Å)", "Au2": "3 Sn at 2.70 Å and 6 La (3 at 3.27 and 3 at 3.56 Å)", "Sn": "3 Au at 2.70 Å and 6 La (3 at 3.29 and 3 at 3.53 Å)", "Ge": "3 Au at 2.69 Å and 6 La (3 at 3.20 and 3 at 3.45 Å)"}, "lowest_mixture_of_other_formulas": [{"formula": "LaAuGe", "space_group": "P6_3mc", "share_of_atoms": 0.5, "formation_energy_eV_per_atom": -0.977, "structure_is_from": "the Materials Project"}, {"formula": "LaAuSn", "space_group": "P6_3mc", "share_of_atoms": 0.5, "formation_energy_eV_per_atom": -0.956, "structure_is_from": "the Materials Project"}], "energy_above_that_mixture_meV_per_atom": 22}, "notes_on_the_results": {"notes": ["DFT reaches this structure both by itself and after a learned potential has taken the relaxation's first steps. No distortion of lower symmetry was looked for, except any that an order of spins or orbitals brings, so the crystal may be unstable against one.", "No lower state came from starting with parallel spins.", "It has no gap, as the valence and conduction bands overlap, by at least 0.44 eV.", "With spin–orbit coupling it has no gap, as the valence and conduction bands overlap by at least 0.32 eV. Without it there is none, as they overlap by at least 0.44 eV. The two overlaps come from different k-points, so a change in them needn't all be the coupling's.", "No value is given for the states at the Fermi level or the Sommerfeld coefficient, since the states vary too steeply with energy there for an average to describe them."]}, "run_times": {"relaxation_and_ground_state": ["The learned potential PET-MAD, first guess at the structure, which DFT may not use (6 atoms): 11 s on 4 vCPUs (AMD EPYC).", "Our DFT code, r²SCAN single point, 6 runs (6 atoms): from 11 s (243 k-points, light settings) to 24 s (648 k-points) on 4 vCPUs (AMD EPYC), summing to 95 s.", "Our DFT code, r²SCAN relaxation, 2 runs (6 atoms): 24 s (144 k-points, 6 steps) and 42 s (320 k-points, 8 steps) on 4 vCPUs (AMD EPYC).", "Our DFT code, r²SCAN single point with band energies, 3 runs (6 atoms, 375 k-points): from 18 s (bands at 18 k-points) to 33 s (bands at 161 k-points) on 4 vCPUs (AMD EPYC), summing to 70 s.", "Our DFT code, r²SCAN single point with band energies (6 atoms, 375 k-points, bands at 629 k-points): 23 s on 16 vCPUs (AMD EPYC).", "Our DFT code, r²SCAN single point with density of states (6 atoms, 196 k-points, 1,568-point k-mesh for the density of states): 21 s on 4 vCPUs (AMD EPYC).", "Our DFT code, r²SCAN+SOC single point with density of states (6 atoms, 196 k-points, 1,568-point k-mesh for the density of states): 26 s on 16 vCPUs (AMD EPYC).", "Our DFT code, r²SCAN+SOC single point with band energies (6 atoms, 196 k-points, bands at 11 k-points): 12 s on 16 vCPUs (AMD EPYC).", "Together these used 34 vCPU-minutes."]}}